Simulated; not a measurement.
{"formula": "Cu3(PO4)F3", "space_group": "R3", "property": "relaxed structure and formation energy", "method": {"name": "r²SCAN", "program": "dft", "known_error": "On oxides and halides in our tests, it missed measured formation enthalpies by 0.07 eV per atom and volumes by 1% on average. Its competing phases and elements may have used any of our builds. Put on one zero, their energies agreed within 0.13 meV per atom in nine of ten, but about one magnetic run in fifty ended in another state."}, "notes": ["A learned potential took the relaxation's first steps, and DFT finished it. No distortion of lower symmetry was looked for, except any that an order of spins or orbitals brings, so the crystal may be unstable against one.", "The hull is built from a list of measured and predicted phases of these elements, in the same method. Most of those were relaxed by a learned potential and then loosely by DFT, which in a few left the potential's cell as it was.", "In our tests the cohesive energies of 22 transition metals missed by 0.4 eV per atom on average, and a compound carries its elements' errors in proportion.", "A label such as O1 counts that element's sites, in the structure's order.", "The formation energy is relative to fcc Cu, black P (measured enthalpies usually start from red P or else from white P, which lies higher), O₂ molecules and F₂ molecules.", "Our list of phases has no other structure of this formula, so none was compared.", "Its gap is called direct or indirect in the zone of the magnetic cell, which is twice as large as the crystal's primitive cell and folds its bands.", "r²SCAN can choose the wrong magnetic order, or give one to a crystal that really has none."], "caution": "Some of these results are doubtful; see the notes after them.", "structure": {"cell": {"a": 11.045, "c": 4.484}, "sites": [["Cu", "9b", 0.0329, 0.187, 0], ["P", "3a", 0, 0, 0.5496], ["O", "3a", 0, 0, 0.1938], ["O", "9b", 0.0408, 0.8932, 0.6586], ["F", "9b", 0.1311, 0.3833, 0.9486]], "relaxed_in": "r²SCAN", "before_relaxation": {"source": "a calculated one from the Open Quantum Materials Database", "space_group": "R3", "cell": {"a": 10.739, "c": 4.439}, "sites": [["Cu", "9b", 0.0459, 0.1902, 0], ["P", "3a", 0, 0, 0.5436], ["O", "3a", 0, 0, 0.1803], ["O", "9b", 0.0306, 0.8802, 0.6465], ["F", "9b", 0.1333, 0.3875, 0.937]]}}, "values": {"formation_energy_eV_per_atom": -1.613, "energy_above_hull_meV_per_atom": 127, "cohesive_energy_eV_per_atom": 4.26, "band_gap_eV": 1.67, "gap_is_direct": false, "least_direct_gap_eV": 1.72, "density_g_per_cm3": 3.6, "volume_Å3_per_atom": 14.35, "magnetic_order": "antiferromagnetic", "kind_of_order_is_decided_in_this_method": true, "net_moment_μB_per_formula_unit": 0.0, "dimensions_of_bonding": 3, "is_polar": true, "nearest_neighbours_Å": {"P–O": 1.54, "Cu–F": 1.85}, "neighbours": {"Cu": "2 F at 1.85 and 1.89 Å and 2 O at 1.89 and 2.10 Å [CuF₂O₂, with angles of 89 to 166°; 1 more O at 2.76 Å]", "P": "4 O (3 at 1.54 and 1 at 1.59 Å)", "O1": "1 P at 1.59 Å and 3 Cu at 2.10 Å", "O2": "1 P at 1.54 Å and 1 Cu at 1.89 Å (P–O–Cu 108°)", "F": "2 Cu at 1.85 and 1.89 Å (138° apart)"}, "shortest_distances_of_other_pairs_Å": {"Cu–Cu": 3.31}, "lowest_mixture_of_other_formulas": [{"formula": "Cu2(PO4)F", "space_group": "C2/c", "share_of_atoms": 0.727, "formation_energy_eV_per_atom": -1.704, "structure_is_from": "the Materials Project"}, {"formula": "CuF2", "space_group": "P2_1/c", "share_of_atoms": 0.273, "formation_energy_eV_per_atom": -1.833, "structure_is_from": "the Materials Project"}], "energy_above_that_mixture_meV_per_atom": 127}, "notes_on_the_results": {"notes": ["Through its 2 O and 2 F, Cu shares corners with 4 Cu (Cu–O/F–Cu 104 to 138°) and 2 P. Through its 4 O, P shares corners with 6 Cu.", "Without a U, the gap in r²SCAN of a compound with moments on an open d shell can be several times too narrow."]}, "run_times": {"relaxation_and_ground_state": ["The learned potential PET-MAD, first guess at the structure, which DFT may not use (11 atoms): 12 s on 4 vCPUs (AMD EPYC).", "r²SCAN single point, 12 runs: from 8 s (11 atoms, 54 k-points, light settings) to 21 s (22 atoms, 20 k-points, spin-polarised, light settings) on 4 vCPUs (AMD EPYC), summing to 3.1 min.", "r²SCAN single point, 2 runs (spin-polarised): 12 s (11 atoms, 320 k-points) and 24 s (22 atoms, 160 k-points) on 16 vCPUs (AMD EPYC).", "r²SCAN relaxation, 2 runs (spin-polarised): 12 s (11 atoms, 80 k-points, 8 steps) and 14 s (22 atoms, 28 k-points, 7 steps) on 16 vCPUs (AMD EPYC).", "r²SCAN single point with band energies, 3 runs (22 atoms, 160 k-points, spin-polarised): from 24 s (bands at 15 k-points) to 32 s (bands at 47 k-points) on 16 vCPUs (AMD EPYC), summing to 82 s.", "Together these used 51 vCPU-minutes."]}}